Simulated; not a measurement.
{"reaction": "Te(NEtMe)2 + H2O → Te(NEtMe)(OH) + HNEtMe", "what": "Exchange of NEtMe in bis(ethylmethylamido)tellurium with H2O, in the gas", "ligands": {"NEtMe": "ethylmethylamido", "OH": "hydroxo"}, "about": "Each species is calculated as one uncharged molecule in vacuum, in its lowest form found, whatever its form in a real solid, liquid or vapour. Molecules are chosen to fill series, and some have never been made.", "series": ["Exchange of NEtMe in M(NEtMe)2 with H2O, in the gas", "Exchange of X in TeX2 with H2O, in the gas"], "method": {"program": "The DFT code, in Gaussian basis sets, with all electrons and scalar relativity (X2C).", "structures": "Shapes, conformers and spins were searched with the learned potential OrbMol-v2. The lowest few of each spin were then relaxed in PBE0-D3(BJ), which also gave the harmonic vibrations. That used x2c-TZVPPall on C and H, and the energies' basis on other atoms.", "energies": "Single points on those structures, each with a search for lower electronic states, in x2c-TZVPPall (quadruple zeta from K on) with added diffuse functions, and with no counterpoise correction. Open shells are unrestricted, and so is a singlet where that lowers it. Each species has the spin that is lowest in ωB97M-V, which is the main method. ωB97M(2) is a double hybrid.", "CCSD(T)": "On restricted Hartree–Fock orbitals, in x2c-TZVPPall, plus MP2's change on going to x2c-QZVPPall with added diffuse functions. Hf to Hg instead have cc-pwCVTZ-PP and cc-pwCVQZ-PP, with core potentials. The valence is correlated, with any shells just under it, and the rest is frozen. It isn't extrapolated to a complete basis.", "thermal_terms": "An ideal gas at 1 bar, of rigid rotors with PBE0-D3(BJ)'s unscaled harmonic vibrations. The entropy of modes under about 100 cm⁻¹ is damped by Grimme's formula. Only one conformer counts, so entropies and free energies of floppy molecules are rough. All the methods share these terms, and the spin–orbit shift.", "charges_and_bond_orders": "Intrinsic charges and spin populations come from the DFT code's own form of intrinsic atomic orbitals, and bond orders are Wiberg–Mayer indices in similar orbitals.", "spin_orbit_coupling": "Its shift is that of self-consistent two-component PBE0, in a triple-zeta basis with spin–orbit core potentials on heavy atoms. A light degenerate radical has its first-order lowering instead, and a free F, Cl or Br atom has its hydride's shift plus that lowering (an atom's from the DFT code's built-in PBE atom)."}, "check_against_measurements": "This reaction counts as unchecked, as the check had too few cases like it. On 30 measured exchange enthalpies (nearly all the mean, per ligand, of replacing all of a centre's halides, methyls or hydrides with HF or water), ωB97M-V is off by a mean of 5 kJ/mol (11%), and passes the marks that were set beforehand.", "check_of_the_search": "Of 139 random reactions that were searched again, with 2.5 times the effort and other random starts, 0 of 263 species and 2 of 32 saddles came out over 4 kJ/mol lower. The largest fall in a barrier was 41 kJ/mol (13%). The reaction enthalpies moved by a mean of 0.1 kJ/mol (0.04%). That leaves out 1 whose repeat hadn't ended.", "products_less_reactants": {"enthalpy_at_298_K_kJ_per_mol": {"ωB97M-V": 1.6, "PBE0-D3(BJ)": 6.1, "r²SCAN-D4": -1.3, "ωB97M(2)": 4.2, "CCSD(T)": 9.9}, "agreement": "The 5 values leave its sign open, as at least one is within 4 kJ/mol of zero. They span 11 kJ/mol.", "its_parts_kJ_per_mol": {"ωB97M-V electronic energy": -1.3, "spin–orbit shift": -0.6, "PBE0-D3(BJ) zero-point energy": 8.0, "heating to 298 K": -4.5}, "PBE0-D3(BJ)_entropy_at_298_K_J_per_mol_K": 41, "ωB97M-V_Gibbs_energy_at_1_bar_kJ_per_mol": {"298 K": -11, "500 K": -20, "700 K": -30}, "D3(BJ)_dispersion's_part_of_PBE0's_value_kJ_per_mol": 14.8}, "barrier": {"path": "One step, in the reactant's spin, in which one molecule of the co-reactant binds to the centre, and passes a hydrogen to the leaving ligand's donor atom. No other mechanism was searched, and one may be faster. Any complex of the two reactants isn't calculated here. Where a Lewis acid meets a base such as NH3 or H2O, the barrier from their complex can be higher by 100 kJ/mol or more.", "search": "It's the lowest found in 40 tries with the learned potential OrbMol-v2, refined in PBE0-D3(BJ). Only the potential's own saddle, which lies close by, was followed downhill to both sides.", "check_against_measurements": "This kind of step is unchecked, as the check had no such case. A check on 9 measured activation energies (of β-hydride elimination from alkyls of B, Al and Ga, and of the decay of SiH4, Si2H6 and GeH4) missed its marks, as only 5 gave a saddle in PBE0. With ωB97M-V added for such saddles, 9 of the same cases give one, and ωB97M-V is off by a mean of 10 kJ/mol (6.3%), and most on Si2H6, whose saddle lies under its products. Its changes between like molecules are 83% off, and too few are clear for a verdict.", "from_the_separate_reactants_to_the_saddle_without_tunnelling": {"enthalpy_at_298_K_kJ_per_mol": {"ωB97M-V": 33.9, "PBE0-D3(BJ)": 25.0, "r²SCAN-D4": 14.8, "ωB97M(2)": 34.0, "CCSD(T)": 35.8}, "agreement": "The 5 values agree on its sign. They span 21 kJ/mol, or 62% of ωB97M-V's.", "its_parts_kJ_per_mol": {"ωB97M-V electronic energy": 38.7, "spin–orbit shift": -0.8, "PBE0-D3(BJ) zero-point energy": 1.5, "heating to 298 K": -5.4}, "PBE0-D3(BJ)_entropy_at_298_K_J_per_mol_K": -153, "ωB97M-V_Gibbs_energy_at_1_bar_kJ_per_mol": {"298 K": 80, "500 K": 111, "700 K": 142}, "D3(BJ)_dispersion's_part_of_PBE0's_value_kJ_per_mol": -8.4}, "saddle_in_PBE0-D3(BJ)": {"imaginary_wavenumber_cm⁻¹": 540, "breaking": [{"bond": "O–H", "length_Å": 1.362, "order": 0.3}, {"bond": "Te–N", "length_Å": 2.184, "order": 0.62}], "forming": [{"bond": "N–H", "length_Å": 1.154, "order": 0.56}, {"bond": "Te–O", "length_Å": 2.408, "order": 0.27}], "moving_hydrogen's_intrinsic_charge_e": 0.32, "centre's_intrinsic_charge_e": 0.67, "atoms_Å": "Te 0.000 0.000 0.000; C -1.304 -3.586 1.573; C -1.268 -2.751 0.302; N -0.035 -2.015 0.121; C 1.113 -2.834 -0.183; H -0.525 -4.351 1.580; H -1.164 -2.949 2.448; H -2.266 -4.095 1.666; H -2.092 -2.034 0.325; H -1.446 -3.410 -0.564; H 0.960 -3.442 -1.088; H 1.349 -3.526 0.634; H 1.989 -2.204 -0.340; C -2.861 0.328 -1.977; C -1.714 -0.458 -2.569; N -0.404 0.038 -2.146; C 0.678 -0.531 -2.932; H -2.876 0.245 -0.889; H -3.807 -0.053 -2.366; H -2.780 1.386 -2.226; H -1.746 -0.396 -3.663; H -1.788 -1.519 -2.311; H 0.748 -1.609 -2.773; H 0.503 -0.347 -3.997; H 1.621 -0.072 -2.639; O -0.200 2.160 -1.046; H -0.324 1.177 -1.982; H 0.625 2.646 -1.059"}}, "rates": {"method": "Transition-state theory for this one path, with no tunnelling or recrossing, for a free precursor molecule in 100 Pa of the co-reactant. It's capped where the step or its reverse would outrun the collisions of hard spheres 5 Å across. Where the two bind by over about 90 kJ/mol, most of the precursor can be held as their complex, and reacts more slowly than this. It's the forward rate alone, in the high-pressure limit, so a small molecule at a reactor's pressure can be far slower, and a surface far faster. The rates aren't checked against measurements, and an error of 10 kJ/mol changes one 8-fold at 300 °C. The methods share their entropies, whose error can be tenfold too, and isn't in the spread.", "200 °C": {"log10_of_the_rate_per_s": {"ωB97M-V": -1.8, "PBE0-D3(BJ)": -0.8, "r²SCAN-D4": 0.3, "ωB97M(2)": -1.8, "CCSD(T)": -2.0}, "spread_across_methods_in_powers_of_ten": 2.3, "in_ωB97M-V": {"set_by": "the saddle", "ΔH_kJ_per_mol": 34, "log10_of_the_prefactor_of_exp(−ΔH/RT)_per_s": 1.9}}, "300 °C": {"log10_of_the_rate_per_s": {"ωB97M-V": -1.1, "PBE0-D3(BJ)": -0.3, "r²SCAN-D4": 0.7, "ωB97M(2)": -1.1, "CCSD(T)": -1.2}, "spread_across_methods_in_powers_of_ten": 1.9, "in_ωB97M-V": {"set_by": "the saddle", "ΔH_kJ_per_mol": 34, "log10_of_the_prefactor_of_exp(−ΔH/RT)_per_s": 2.0}}, "400 °C": {"log10_of_the_rate_per_s": {"ωB97M-V": -0.5, "PBE0-D3(BJ)": 0.1, "r²SCAN-D4": 0.9, "ωB97M(2)": -0.6, "CCSD(T)": -0.7}, "spread_across_methods_in_powers_of_ten": 1.6, "in_ωB97M-V": {"set_by": "the saddle", "ΔH_kJ_per_mol": 35, "log10_of_the_prefactor_of_exp(−ΔH/RT)_per_s": 2.2}}}, "species": [{"species": "Te(NEtMe)2", "name": "bis(ethylmethylamido)tellurium", "formula": "C6H16N2Te", "spin": "singlet", "starts_relaxed": {"by the learned potential": 32, "by DFT, until clearly higher": 3}, "in_PBE0-D3(BJ)": {"bonds_to_the_centre": [{"ligand": "NEtMe", "count": 2, "distances_Å": {"Te–N": 2.003}, "bond_order": 0.88, "relaxed_force_constant_N_per_m": 264, "ligand's_intrinsic_charge_e": -0.3}], "angles_degrees": {"N–Te–N": [110]}, "centre's_charge_e": {"intrinsic": 0.59, "Bader": 0.92}, "dipole_moment_D": 1.35, "highest_filled_level_eV": -5.9, "orbital_gap_eV": 5.56, "zero_point_energy_kJ_per_mol": 579.5, "entropy_at_298_K_J_per_mol_K": 470, "strongest_harmonic_infrared_bands_[cm⁻¹,km/mol]": [[1020, 82], [2987, 139], [2999, 162], [3035, 89], [3124, 75]], "atoms_Å": "Te 0.000 0.000 0.000; C -1.113 -1.184 3.445; C -0.122 -0.118 3.005; N -0.503 0.640 1.830; C -1.629 1.523 2.018; H -0.756 -1.689 4.345; H -2.092 -0.758 3.672; H -1.243 -1.935 2.664; H 0.847 -0.580 2.809; H 0.026 0.597 3.827; H -2.573 1.000 2.225; H -1.775 2.134 1.128; H -1.434 2.191 2.866; C -3.624 -1.176 0.030; C -2.550 -1.211 -1.046; N -1.207 -1.491 -0.577; C -1.005 -2.834 -0.088; H -3.689 -2.124 0.567; H -3.417 -0.388 0.757; H -4.602 -0.979 -0.414; H -2.530 -0.254 -1.573; H -2.809 -1.978 -1.788; H -1.306 -3.554 -0.858; H -1.577 -3.067 0.820; H 0.050 -2.994 0.134"}}, {"species": "H2O", "name": "water", "formula": "H2O", "smiles": "O", "spin": "singlet"}, {"species": "Te(NEtMe)(OH)", "name": "(ethylmethylamido)(hydroxo)tellurium", "formula": "C3H9NOTe", "spin": "singlet", "starts_relaxed": {"by the learned potential": 32, "by DFT, until clearly higher": 3}, "in_PBE0-D3(BJ)": {"bonds_to_the_centre": [{"ligand": "NEtMe", "count": 1, "distances_Å": {"Te–N": 1.97}, "bond_order": 0.98, "relaxed_force_constant_N_per_m": 313, "ligand's_intrinsic_charge_e": -0.24}, {"ligand": "OH", "count": 1, "distances_Å": {"Te–O": 1.984}, "bond_order": 0.74, "relaxed_force_constant_N_per_m": 284, "ligand's_intrinsic_charge_e": -0.46}], "angles_degrees": {"N–Te–O": [103]}, "centre's_charge_e": {"intrinsic": 0.7, "Bader": 1.0}, "dipole_moment_D": 1.82, "highest_filled_level_eV": -6.0, "orbital_gap_eV": 4.89, "zero_point_energy_kJ_per_mol": 326.4, "entropy_at_298_K_J_per_mol_K": 392, "strongest_harmonic_infrared_bands_[cm⁻¹,km/mol]": [[399, 76], [1030, 58], [3005, 56], [3014, 66], [3882, 77]], "atoms_Å": "Te 0.000 0.000 0.000; C -1.498 3.040 -1.506; C -1.126 2.749 -0.061; N -1.360 1.378 0.366; C -2.756 1.010 0.485; H -0.925 2.405 -2.183; H -2.559 2.867 -1.693; H -1.286 4.084 -1.747; H -1.696 3.404 0.610; H -0.069 2.971 0.097; H -2.842 0.030 0.951; H -3.270 1.740 1.120; H -3.280 0.978 -0.478; O -0.234 -0.351 -1.938; H -0.883 -1.050 -2.047"}}, {"species": "HNEtMe", "name": "ethylmethylamine", "formula": "C3H9N", "smiles": "CCNC", "spin": "singlet"}], "run_times": ["search over shapes, conformers and spins, with the learned potential OrbMol-v2, 4 runs (3 to 25 atoms): 13 to 152 s each on 4 vCPUs (AMD EPYC).", "PBE0-D3(BJ) relaxations and vibrations, in the DFT code, 2 runs (15 to 25 atoms): 205 to 666 s each on 8 vCPUs (AMD EPYC, Intel Xeon).", "single points in four functionals, with PBE0's charges and bond orders, in the DFT code, 2 runs (15 to 25 atoms): 130 to 256 s each on 8 vCPUs (AMD EPYC).", "PBE0-D3(BJ) relaxations and vibrations, in the DFT code, 2 runs (3 to 13 atoms): 7 to 25 s each on 4 vCPUs (AMD EPYC).", "single points in four functionals, with PBE0's charges and bond orders, in the DFT code, 2 runs (3 to 13 atoms): 13 to 39 s each on 4 vCPUs (AMD EPYC).", "PBE0 single points without and with spin–orbit coupling, in the DFT code, 2 runs (25 to 28 atoms): 23 to 32 s each on 8 vCPUs (AMD EPYC).", "CCSD(T) in a triple-zeta basis, and MP2 in a quadruple-zeta one, in the DFT code, 2 runs (25 to 28 atoms): 27 to 46 s each on one H200.", "PBE0 single points without and with spin–orbit coupling, in the DFT code, 3 runs (3 to 15 atoms): 3 to 11 s each on 4 vCPUs (AMD EPYC).", "CCSD(T) in a triple-zeta basis, and MP2 in a quadruple-zeta one, in the DFT code (3 atoms): 3 s on 4 vCPUs (AMD EPYC).", "CCSD(T) in a triple-zeta basis, and MP2 in a quadruple-zeta one, in the DFT code (15 atoms): 91 s on 16 vCPUs (AMD EPYC).", "CCSD(T) in a triple-zeta basis, and MP2 in a quadruple-zeta one, in the DFT code (13 atoms): 26 s on 8 vCPUs (AMD EPYC).", "search for the saddle point, with the learned potential OrbMol-v2 (28 atoms): 856 s on 4 vCPUs (AMD EPYC).", "PBE0-D3(BJ) saddle search and vibrations, in the DFT code (28 atoms): 165 s on 16 vCPUs (AMD EPYC).", "single points in four functionals, with PBE0's charges and bond orders, in the DFT code (28 atoms): 144 s on 16 vCPUs (AMD EPYC)."]}